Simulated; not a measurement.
{"property": "binding of a point defect to a dislocation", "host": "GaAs", "host_structure": "zinc-blende", "dislocation": "Lomer edge dislocation", "burgers_vector": "1/2⟨110⟩, 4.01 Å long", "line": "⟨110⟩", "glide_plane": "{001}", "core": "Ga core", "form": "5/7 ring (rings as seen along the line)", "defect": "S in place of As", "series": ["Substitutes for As, and its vacancy, at the Lomer edge dislocation (Ga core) in GaAs, by defect", "S in place of As at the dislocations of GaAs, by dislocation"], "definition": "The defect's energy in the perfect crystal less that at its best place found at the core, each over the same cell without it, so that a positive value means attraction. The defect is defined by the atoms added and removed, and may take any shape. The main value has the Fermi level 47% of the way up each method's own gap, which is about as near to the middle as the clean cores stay neutral in HSE06, and on each side the charge that HSE06 makes stable there, among those found. The cores' own bands keep their filling.", "cell": "A periodic cell of 560 atoms, 16.0 Å long along the line, has two straight dislocations of opposite sign. Each lies 20 Å from the nearest other, and the cell was strained to cancel its mean stress, except along the line. The two cores are chemically unlike, and can carry opposite charges, which shifts each one's electrostatic potential. One dislocation takes the defect.", "method": "Plane-wave PAW DFT in our DFT code, at 0 K, with no vibrations or spin–orbit coupling. Every run has a cutoff of 330 eV (the middle of its fade, and below the program's default for many elements), with our DFT code's larger frozen core for As, and Gaussian smearing of 0.01 eV. r²SCAN relaxed the structures, at its own lattice. The values in HSE06 and a dielectric-dependent r²SCAN hybrid (8.6% exact exchange, which is 1/ε∞ in r²SCAN) are single points on those. Each supercell's energy follows our DFT code's search for lower electronic states, magnetic ones included. The reference is a perfect supercell of 576 atoms with the same length along the line. Forces are under 0.02 eV/Å, at the k-point (¼, ¼, ¼). Charged cells have Kumagai and Oba's correction, with r²SCAN's static permittivity (a mean of 13.7), and the two cells are aligned by the potential at the atoms farthest from the cores. A charge counts only where our own test finds its carriers bound to the defect, and not spread through the cell or along a core. A carrier that only a hybrid's own relaxation would trap is missed.", "search": "At the core the learned potential PET-MAD made 55 relaxations, from unlike sites and from random leaps. At each charge of the main search another learned potential relaxed 35 starts. DFT relaxed 12 structures: the lowest of those and some sites picked for their strain or bonding, and at other charges its own lowest and some with a bond opened. The perfect crystal was searched likewise, with 3 in DFT.", "known_errors": "This kind of calculation missed its small check against measurements. In Si, r²SCAN binds neutral O 44% and neutral B 90% more strongly than measured, and neutral Au 53% more weakly, though measurements average over sites. A weaker check of sites, mostly against images of nitride alloys, passed with 9 of 10: in eight cases in GaN, AlN and diamond (four from one experiment) r²SCAN puts the solute on the observed side of the core, as its size alone would, and in GaN it picks the dislocation that gathers more Al, but not the one that gathers more Mg. Binding energies in other hosts, and the charge levels, are unchecked. In 15 repeats, a cell with 1.8 times the atoms changed r²SCAN's binding by 0.025 eV (3%) on average, and by up to 0.08 eV (20%) for a charged dopant in GaAs. In 5, a longer line changed it by 0.016 eV (1%) on average. In 29 random cases, two searches from different seeds, one twice as wide and neither with exchanges of atoms, gave main values within 0.05 eV in 25. For a vacancy and an interstitial in SiC they differed by 0.6 and 0.7 eV (19 and 66%). In 6 cases the energy at some charge differed by over 0.1 eV, so the other charges and the levels are less sure. On 67 bindings in 14 semiconductors, r²SCAN in VASP differed by 0.024 eV (2%) on average, and at most by 0.18 eV (43%), for Cu in InP. That leaves out five in which VASP ended in another spin state, and those in which it gave no value. In 58 tests of r²SCAN, PBEsol and RPBE on small cells, these settings gave forces within 0.5% of those at 600 eV with the default cores.", "doubts": ["A charged defect's binding here includes the electrostatic potential of a charged line, which depends on the distance to the other core, and in a real crystal on its screening.", "Some of these results are doubtful; see the notes after them."], "charge": {"at_the_core": 1, "in_the_perfect_crystal": 1}, "binding_energy_eV": {"r²SCAN": 1.07, "HSE06": 1.1, "dielectric-dependent r²SCAN hybrid": 1.1}, "by_charge": {"+1": {"r²SCAN at the core": "4 Ga at 2.34–2.50 Å, 0.0 μB", "r²SCAN in the perfect crystal": "4 Ga at 2.49 Å, 0.0 μB", "binding_eV": {"r²SCAN": 1.07, "HSE06": 1.1}}, "0": {"r²SCAN at the core": "leaves electrons in a band", "r²SCAN in the perfect crystal": "leaves electrons in a band"}, "−1": {"r²SCAN at the core": "leaves electrons in a band", "r²SCAN in the perfect crystal": "leaves electrons in a band"}}, "charge_levels": {"about": "Transitions between the charges that count, in eV above the perfect crystal's valence edge, so with no shallow, hydrogen-like ones. HSE06 has only the charges that r²SCAN makes stable in or near its gap, at the core or in the crystal. The core's are given only within the window in which the clean core stays neutral, as judged by the clean array's bands and by opening a bond to trap two carriers.", "r²SCAN": {"crystal's_gap": 0.96, "in_the_perfect_crystal": "none found", "window": [0.24, 0.37], "at_the_core": "none found", "binding_eV_with_the_Fermi_level_at_the_window's_ends": [1.07, 1.07]}, "HSE06": {"crystal's_gap": 1.36, "in_the_perfect_crystal": "none found", "window": [0.28, 0.69], "at_the_core": "none found", "binding_eV_with_the_Fermi_level_at_the_window's_ends": [1.1, 1.1]}}, "structures_in_r²SCAN": {"about": "Of the main states. Atoms are given in Å from the guest, with z along the line, and at the core y normal to {001}. The crystal's nearest neighbours are 2.45 Å apart. A Löwdin charge depends on its basis, and suits only a comparison of the two places.", "clean_core": {"period_ang": 4.01, "in_8.02_ang_of_line": {"rings_of_3_4_5_or_7_atoms": {"5": 4, "7": 4}, "atoms_without_their_four_usual_neighbours": {"Ga bonded to 3 As and 1 Ga": 4}}, "shortest_and_longest_bonds_ang": {"Ga–As": [2.37, 2.71], "Ga–Ga": [2.43, 2.44]}, "least_and_greatest_bond_angle_deg": [98, 133]}, "at_the_core": {"ang_from_the_core's_middle": 3.5, "side": "the extra half-plane's (compressed)", "clean_site's_Voronoi_volume_percent_over_the_crystal's": -6.0, "clean_site's_neighbours": {"Ga": 4}, "electron's_potential_energy_at_the_clean_site_over_the_far_atoms'_eV": 0.85, "nearest_atoms": "4 Ga at 2.34–2.50 Å", "ang_off_its_site": 0.05, "host_atoms_that_moved_over_0.3_bonds": 0, "Lowdin_charge_e": -0.08, "moment_added_to_the_cell_muB": 0.0, "charge_correction_eV": 0.06, "atoms": ["S 0.00 0.00 0.00", "Ga 1.81 -1.49 0.00", "Ga -1.95 -1.31 0.00", "Ga 0.60 1.34 -2.02", "Ga 0.60 1.34 2.02", "As 3.61 0.03 0.00", "As -3.65 0.36 0.00", "As -1.08 3.07 -1.98", "As -1.08 3.07 1.98", "Ga 3.04 1.30 2.00", "Ga 3.04 1.30 -2.00", "As 1.77 -2.79 -2.01", "As 1.77 -2.80 2.01", "As -2.07 -2.66 -2.01", "As -2.07 -2.66 2.01", "As -0.03 0.04 -4.00", "As -0.03 0.04 4.00", "Ga -3.27 1.74 -2.01", "Ga -3.28 1.74 2.02"]}, "in_the_perfect_crystal": {"nearest_atoms": "4 Ga at 2.49 Å", "ang_off_its_site": 0.0, "host_atoms_that_moved_over_0.3_bonds": 0, "Lowdin_charge_e": -0.1, "moment_added_to_the_cell_muB": 0.0, "charge_correction_eV": 0.06, "atoms": ["S 0.00 0.00 0.00", "Ga 2.34 0.83 0.00", "Ga -1.17 0.83 2.03", "Ga 0.00 -2.49 0.00", "Ga -1.17 0.83 -2.03", "As -1.15 3.27 1.99", "As -1.15 3.27 -1.99", "As 2.29 3.27 0.00", "As -3.47 -0.01 1.99", "As -3.47 -0.01 -1.99", "As 3.45 -0.01 -2.01", "As 3.45 -0.01 2.01", "As 1.16 -3.25 2.01", "As 1.16 -3.25 -2.01", "As -2.32 -3.25 0.00", "As 0.01 -0.01 4.00", "As 0.01 -0.01 -4.00"]}}, "notes_on_the_results": {"doubts": ["In r²SCAN the clean cell would itself take up charge at that Fermi level, so the neutral line isn't the true reference there.", "So whatever happens over about 5 Å from a core may owe more to the cell than to a lone dislocation."]}, "run_times": ["r²SCAN relaxation of the host alone in the dipole's cell, with a search for lower electronic states, in our DFT code (560 atoms): 49 s on one H200.", "a search of a defect's sites and shapes, with the learned potential PET-MAD, 2 runs (560 to 576 atoms): 141 to 248 s each on 16 vCPUs (AMD EPYC).", "r²SCAN relaxation of the defect in the dipole's cell, with a search for lower electronic states, in our DFT code, 11 runs (560 atoms): 41 to 68 s each on one H200.", "r²SCAN relaxation of the defect in the dipole's cell, with a search for lower electronic states, in our DFT code (560 atoms): 44 s on one H100.", "relaxations with a learned potential, and not DFT, 6 runs (560 to 576 atoms): 4 to 9 s each on one shared H100.", "HSE06 single point of the defect in the dipole's cell, with a search for lower electronic states, in our DFT code (560 atoms): 94 s on one H200.", "HSE06 single point of the host alone in the dipole's cell, with a search for lower electronic states, in our DFT code (560 atoms): 83 s on one H200.", "r²SCAN relaxation of carriers that the clean core traps, in the dipole's cell, with a search for lower electronic states, in our DFT code, 2 runs (560 atoms): 45 to 52 s each on one H200.", "HSE06 single point of carriers that the clean core traps, in the dipole's cell, with a search for lower electronic states, in our DFT code (560 atoms): 82 s on one H200.", "dielectric-dependent r²SCAN hybrid single point of the defect in the dipole's cell, with a search for lower electronic states, in our DFT code (560 atoms): 114 s on one H200.", "dielectric-dependent r²SCAN hybrid single point of the host alone in the dipole's cell, with a search for lower electronic states, in our DFT code (560 atoms): 116 s on one H200.", "r²SCAN relaxation of the host alone in the perfect supercell, with a search for lower electronic states, in our DFT code (576 atoms): 41 s on one H100.", "r²SCAN relaxation of the defect in the perfect supercell, with a search for lower electronic states, in our DFT code, 3 runs (576 atoms): 45 to 90 s each on one H200.", "HSE06 single point of the defect in the perfect supercell, with a search for lower electronic states, in our DFT code (576 atoms): 91 s on one H200.", "HSE06 single point of the host alone in the perfect supercell, with a search for lower electronic states, in our DFT code (576 atoms): 87 s on one H200.", "dielectric-dependent r²SCAN hybrid single point of the defect in the perfect supercell, with a search for lower electronic states, in our DFT code (576 atoms): 111 s on one H200.", "dielectric-dependent r²SCAN hybrid single point of the host alone in the perfect supercell, with a search for lower electronic states, in our DFT code (576 atoms): 114 s on one H200."]}